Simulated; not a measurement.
{"formula": "BaSrBi4", "space_group": "Pm", "property": "relaxed structure and formation energy", "method": {"name": "r²SCAN+rVV10", "program": "dft", "known_error": "On compounds with a large volume per atom in our tests, it missed measured formation enthalpies by 0.06 eV per atom and volumes by 1.7% on average. Its competing phases and elements may have used any of our builds. Put on one zero, their energies agreed within 0.13 meV per atom in nine of ten, but about one magnetic run in fifty ended in another state."}, "notes": ["A learned potential took the relaxation's first steps, and DFT finished it. No distortion of lower symmetry was looked for, except any that an order of spins or orbitals brings, so the crystal may be unstable against one.", "The values with spin–orbit coupling rest on a further run, with no atom moved. All the others leave it out.", "The hull is built from a list of measured and predicted phases of these elements, in the same method. Most of those were relaxed by a learned potential and then loosely by DFT, which in a few left the potential's cell as it was.", "Without spin–orbit coupling, which lowers free atoms of Tl, Pb, Bi and Po, the cohesive energy is too high.", "The states at the Fermi level are averaged over about 0.1 eV.", "A label such as Bi1 counts that element's sites, in the structure's order.", "The formation energy is relative to bcc Ba, fcc Sr (ferromagnetic in r²SCAN+rVV10, unlike the real metal; the moments lower that metal by about 8 meV per Sr atom) and rhombohedral Bi.", "Our list of phases has no other structure of this formula, so none was compared."], "structure": {"cell": {"a": 5.088, "b": 4.583, "c": 9.43, "beta": 103.21}, "sites": [["Ba", "1a", 0, 0, 0], ["Sr", "1b", 0.1715, 0.5, 0.4121], ["Bi", "1a", 0.389, 0, 0.7186], ["Bi", "1a", 0.6401, 0, 0.337], ["Bi", "1b", 0.546, 0.5, 0.107], ["Bi", "1b", 0.7739, 0.5, 0.6779]], "relaxed_in": "r²SCAN+rVV10", "before_relaxation": {"source": "a guess, made by putting other elements into another crystal's structure, and relaxing or resizing it with learned potentials", "space_group": "Pm", "cell": {"a": 5.102, "b": 4.596, "c": 9.601, "beta": 103.62}, "sites": [["Ba", "1a", 0, 0, 0], ["Sr", "1b", 0.1705, 0.5, 0.4138], ["Bi", "1a", 0.3833, 0, 0.7172], ["Bi", "1a", 0.6373, 0, 0.3344], ["Bi", "1b", 0.5483, 0.5, 0.1098], ["Bi", "1b", 0.7756, 0.5, 0.6822]]}}, "values": {"formation_energy_eV_per_atom": -0.768, "energy_above_hull_meV_per_atom": 3, "cohesive_energy_eV_per_atom": 3.16, "band_gap_eV": 0.0, "states_at_fermi_level_per_eV_per_atom": 0.17, "unenhanced_sommerfeld_coefficient_mJ_per_K2_per_mol_of_atoms": 0.41, "density_g_per_cm3": 8.23, "volume_Å3_per_atom": 35.68, "magnetic_order": "none", "formation_energy_with_spin_orbit_eV_per_atom": -0.769, "band_gap_with_spin_orbit_eV": 0.0, "states_at_fermi_level_with_spin_orbit_per_eV_per_atom": 0.23, "dimensions_of_bonding": 3, "is_polar": true, "nearest_neighbours_Å": {"Bi–Bi": 3.09, "Sr–Bi": 3.49, "Ba–Bi": 3.56}, "neighbours": {"Ba": "10 Bi at 3.56 to 4.01 Å", "Sr": "10 Bi at 3.49 to 3.80 Å", "Bi1": "2 Bi at 3.09 Å (96° apart), 2 Ba at 3.60 and 3.66 Å and 2 Sr at 3.66 Å", "Bi2": "2 Bi at 3.12 Å (95° apart), 4 Sr at 3.49 Å and 2 Ba at 4.00 and 4.01 Å [2 more Bi at 3.88 Å]", "Bi3": "2 Bi at 3.12 Å (95° apart), 4 Ba at 3.56 Å and 2 Sr at 3.77 and 3.80 Å", "Bi4": "2 Bi at 3.09 Å (96° apart), 2 Sr at 3.49 and 3.56 Å and 2 Ba at 3.77 Å"}, "lowest_mixture_of_other_formulas": [{"formula": "BaBi2", "space_group": "P2_1/m", "share_of_atoms": 0.5, "formation_energy_eV_per_atom": -0.817, "structure_is_by_analogy": true}, {"formula": "SrBi2", "space_group": "P2_1/m", "share_of_atoms": 0.5, "formation_energy_eV_per_atom": -0.726, "structure_is_by_analogy": true}], "energy_above_that_mixture_meV_per_atom": 3}, "notes_on_the_results": {"notes": ["The relaxed crystal is itself among the listed phases, one built by analogy with a form of BaSrSb₄.", "No moments survive from a start with parallel spins.", "It has no gap, as the valence and conduction bands overlap, by at least 0.46 eV.", "With spin–orbit coupling it has no gap, as the valence and conduction bands overlap by at least 0.43 eV. Without it there is none, as they overlap by at least 0.46 eV. The two overlaps come from different k-points, so a change in them needn't all be the coupling's."]}, "run_times": {"relaxation_and_ground_state": ["The learned potential PET-MAD, first guess at the structure, which DFT may not use (6 atoms): 13 s on 4 vCPUs (AMD EPYC).", "r²SCAN+rVV10 single point, 2 runs (6 atoms): 16 s (150 k-points, light settings) and 17 s (48 k-points, spin-polarised) on 4 vCPUs.", "r²SCAN+rVV10 single point (6 atoms, 150 k-points, spin-polarised, light settings): 13 s on 16 vCPUs (AMD EPYC).", "r²SCAN+rVV10 relaxation, 2 runs (6 atoms, 7 steps): 24 s (180 k-points) and 44 s (450 k-points) on 16 vCPUs (AMD EPYC).", "r²SCAN+rVV10 single point with band energies, 3 runs (6 atoms, 224 k-points): from 11 s (bands at 42 k-points) to 36 s (bands at 962 k-points) on 16 vCPUs (AMD EPYC), summing to 81 s.", "r²SCAN+rVV10 single point with band energies (6 atoms, 224 k-points, bands at 15 k-points): 21 s on 4 vCPUs (AMD EPYC).", "r²SCAN+rVV10 single point with density of states (6 atoms, 96 k-points, 768-point k-mesh for the density of states): 22 s on 16 vCPUs (AMD EPYC).", "r²SCAN+rVV10+SOC single point with density of states (6 atoms, 96 k-points, 768-point k-mesh for the density of states): 47 s on 16 vCPUs (AMD EPYC).", "r²SCAN+rVV10+SOC single point with band energies (6 atoms, 96 k-points, bands at 14 k-points): 20 s on 16 vCPUs (AMD EPYC).", "Together these used 71 vCPU-minutes."]}}